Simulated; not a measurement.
{"material": "amorphous As₃₇Ga₂₃S₄₀", "nominal_atomic_percent": {"As": 37.0, "Ga": 23.0, "S": 40.0}, "how_its_cells_were_made": "A learned potential (a NEP) cooled 6 melts of about 100 atoms (starting temperature 1200 K) at 0.7 K/ps, under 0.3 GPa, and another, PET-MAD, annealed them. VASP, in r²SCAN+rVV10 without spin, then relaxed each glass's atoms and volume at 0 K. The melts were cooled under a load, which was chosen to bring six trial glasses near their measured densities. So fast a quench leaves more disorder than a real glass has, and the composition may really crystallise or unmix.", "cell": "Number 4 of 6. One cell's values scatter about the glass's.", "atoms_in_the_cell": {"As": 37, "Ga": 23, "S": 40}, "structure": {"method": "A learned potential's quench, last relaxed in r²SCAN+rVV10 by our DFT code.", "cubic_cell_side_angstrom": 13.485, "positions_angstrom": {"As": [[5.97, 2.2, 2.47], [0.12, 5.11, 10.46], [11.91, 12.25, 7.13], [10.07, 13.11, 5.75], [0.31, 10.71, 0.65], [8.89, 11.02, 5.19], [11.36, 6.25, 10.32], [3.77, 0.23, 4.41], [2.6, 7.6, 9.41], [0.81, 0.45, 13.19], [5.13, 1.9, 5.69], [10.77, 13.27, 9.12], [0.67, 6.41, 8.38], [3.72, 1.13, 2.05], [5.53, 12.11, 3.83], [8.55, 4.38, 3.32], [5.32, 5.42, 4.01], [9.61, 7.87, 5.62], [11.11, 7.4, 12.5], [1.19, 6.5, 12.16], [7.37, 6.49, 9.52], [0.79, 8.65, 10.78], [1.99, 11.82, 12.67], [9.51, 9.72, 7.21], [7.34, 9.2, 8.37], [0.28, 12.64, 2.22], [4.88, 12.48, 1.42], [7.09, 0.19, 1.46], [12.73, 5.89, 0.08], [12.5, 8.12, 9.17], [12.01, 11.14, 12.52], [0.99, 11.16, 10.52], [11.94, 0.08, 12.58], [11.76, 0.48, 1.52], [8.54, 8.43, 10.33], [6.93, 0.73, 4.3], [5.09, 7.57, 2.8]], "Ga": [[7.0, 9.0, 12.21], [11.39, 2.97, 4.81], [5.77, 7.57, 7.1], [2.55, 2.4, 8.17], [3.53, 5.54, 5.7], [12.96, 0.98, 6.87], [9.35, 2.55, 8.0], [11.82, 6.59, 3.38], [8.48, 2.69, 11.45], [10.85, 10.25, 3.78], [10.12, 10.92, 0.57], [8.43, 4.99, 5.71], [5.94, 4.46, 11.92], [2.74, 9.47, 7.85], [1.92, 6.25, 2.64], [8.23, 12.4, 11.42], [1.32, 11.02, 4.97], [3.12, 2.63, 11.66], [4.69, 11.61, 10.78], [3.56, 8.63, 4.36], [5.56, 1.07, 9.81], [9.08, 6.39, 13.47], [0.88, 3.56, 4.39]], "S": [[2.4, 3.56, 6.12], [0.94, 2.31, 12.01], [8.35, 0.79, 12.71], [3.3, 3.78, 9.74], [10.07, 12.64, 2.1], [11.76, 8.32, 4.96], [11.41, 2.84, 7.07], [7.26, 7.58, 0.43], [10.38, 9.16, 1.9], [0.8, 1.17, 8.64], [4.2, 0.46, 11.49], [9.83, 2.55, 3.33], [2.61, 10.35, 3.3], [4.33, 3.69, 13.23], [1.95, 4.0, 2.52], [7.55, 3.35, 6.95], [4.53, 9.43, 6.37], [3.46, 7.17, 1.31], [10.18, 2.92, 10.08], [9.92, 6.13, 6.98], [12.55, 4.97, 4.82], [0.82, 9.86, 6.8], [5.63, 6.47, 10.91], [13.24, 1.57, 4.59], [9.81, 6.04, 2.4], [6.6, 12.45, 9.74], [6.82, 6.68, 5.23], [13.38, 7.25, 1.85], [8.03, 4.3, 13.02], [1.92, 7.01, 4.85], [6.63, 3.03, 10.14], [9.92, 11.5, 10.18], [4.33, 6.0, 7.74], [2.17, 13.04, 5.72], [4.85, 9.73, 11.93], [7.94, 10.97, 13.16], [4.46, 0.91, 7.71], [2.95, 11.44, 9.24], [12.72, 11.65, 4.06], [8.93, 0.22, 7.73]]}}, "density": {"method": "The volume that VASP's r²SCAN+rVV10 gave after the learned potential's quench.", "known_error": "It was about 4% under the measured density in 32 chalcogenide glasses and films.", "g_per_cm3": 3.83}, "thermal_conductivity": {"method": "Calculated by the harmonic theory of Allen and Feldman, in r²SCAN+rVV10 without spin, by our plane-wave PAW DFT code. That relaxed the cell's atoms again at its volume, to 0.003 eV/Å, and found its force constants by perturbation theory, at 420 eV and Γ. They were interpolated to 4×4×4 wavevectors, with the long-ranged forces of the Born charges. A mode's diffusivity sums its couplings to the others by the heat flux, and we gave that sum's delta function a Gaussian's standard deviation of 0.57 meV, which is four spacings of the lower half of the modes. The modes have Bose–Einstein statistics, and the structure is frozen at every temperature. Anharmonicity, the long free paths of sound waves, any electrons' heat and a film's interfaces are left out.", "known_error": "It usually reads low, and it failed its check on changes. For about 35 chalcogenide glasses and films at room temperature, it gave a median of about 0.75 of the measured value, and 0.6 to 1.15 for eight in ten. Most bulk selenides read about 0.7, as did Ge₂Sb₂Te₅, the best-measured film, while one laboratory's films and two Te-rich glasses mostly read high. It followed the changes among bulk Ge–Ga–Se glasses, but among like tellurides it did worse than assuming none. Other temperatures are unchecked, and many such glasses soften or crystallise below 600 K.", "at_300_k_w_per_m_k": 0.208, "along_x_y_and_z_at_300_k_w_per_m_k": [0.223, 0.208, 0.194], "by_temperature_w_per_m_k": {"100 K": 0.171, "150 K": 0.19, "200 K": 0.2, "250 K": 0.205, "300 K": 0.208, "400 K": 0.212, "500 K": 0.213, "600 K": 0.214}}, "dielectric_response": {"method": "Perturbation theory in r²SCAN+rVV10 by our DFT code, on one shifted k-point, with the ions' part from the harmonic modes at Γ. One soft mode can dominate that part in a cell.", "known_error": "These weren't checked against measurements, and defect levels in a quenched cell's gap can inflate them. In 99 chalcogenide cells the electronic constant was a median 6% above that of a method in VASP, and the static one 9%. In this cell, the program warned that the k-points may be too few for this response.", "electronic_dielectric_constant": 7.98, "static_dielectric_constant": 13.3, "mean_born_charges_e": {"As": 0.43, "Ga": 2.66, "S": -1.92}}, "run_times": ["r²SCAN+rVV10 relaxation, perturbation theory with a field and Allen–Feldman sums in our DFT code (100 atoms): 2,354 s on 16 vCPUs (AMD EPYC)."]}